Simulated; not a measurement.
{"formula": "SrIrIO6", "space_group": "P312", "property": "orbital make-up of the electronic states", "method": {"name": "r²SCAN, with Löwdin's projections of the states", "program": "our DFT code", "known_error": "In our tests on 61 crystals, our DFT code and VASP agreed within 0.05 eV on a centre and 1 point on a share nine times in ten, but another choice of orbitals often changes a share by 10 to 60% of itself, and typically moves a centre by 0.1 eV, or by 0.3 for an early metal's d and 0.7 for a metal's p."}, "notes": ["Our DFT code projects the states on free atoms' orbitals, made orthogonal by Löwdin's method, and our own script averages over energy, so counts and shares are approximate.", "A shell's centre is the mean energy of the middle 80% of its filled states, over all its element's atoms, and its marks are the means around their 10% and 90% points. Its count includes its share of the bonds, so a formally empty shell has one too.", "What a shell has below the lowest energy that is counted, as in the 2s bands of N, O and F, is left out, so its count can be short.", "Energies are from the valence-band top, and states are counted down to −12 eV. A shell may have gaps between its marks, so its centre is a mean and needn't be a level. Weight in a distant band can pull a mark far out, and the centre too.", "The shares of the highest filled and the lowest empty state are means over any states that are degenerate with them. Those within 0.3 eV can differ, since a flatter band nearby can outweigh that state.", "The rest of the states lies in shells that aren't named, such as most elements' outer s, or in no orbital, as between the atoms. Most metals' empty p shells aren't projected on, so their neighbours' counts and shares take in part of that weight.", "The empty d shell of Sr is projected on for the shares, and not for the counts.", "The d shell of Sr is wide enough to take in part of the neighbours' states, so its weight in the filled states can be too high.", "These states are calculated without spin–orbit coupling, which would split I 5p and Ir 5d.", "The remaining notes are on the crystal's structure and ground state.", "In our tests on compounds of Rh, Ir, Pd, Pt or Au with oxygen or a halogen, the gap in r²SCAN was typically 30 to 50% narrower than HSE06's, which may itself be too wide.", "With spin–orbit coupling a gap in r²SCAN is usually too narrow, so it needn't be nearer the real one than the gap without."], "structure": {"cell": {"a": 5.273, "c": 5.343}, "sites": [["Sr", "1a", 0, 0, 0], ["Ir", "1d", "1/3", "2/3", 0.5], ["I", "1f", "2/3", "1/3", 0.5], ["O", "6l", 0.3724, 0.011, 0.6993]], "relaxed_in": "r²SCAN", "starting_structure": "a calculated one from the Alexandria database"}, "values": {"filled_shells": {"Ir 5d": {"electrons_per_atom": 6.9, "centre_eV": -2.54, "lower_mark_eV": -6.8, "upper_mark_eV": -0.1}, "I 5p": {"electrons_per_atom": 1.6, "centre_eV": -7.88, "lower_mark_eV": -8.3, "upper_mark_eV": -4.6}, "O 2p": {"electrons_per_atom": 4.9, "centre_eV": -4.32, "lower_mark_eV": -7.4, "upper_mark_eV": -2.1}}, "shares_within_0.3_eV_of_the_valence_band_top_percent": {"Ir 5d": 65, "O 2p": 32, "I 5p": 1, "Sr 4d": 1, "the rest": 2}, "shares_within_0.3_eV_of_the_conduction_band_bottom_percent": {"O 2p": 50, "Ir 5d": 19, "Sr 4d": 2, "the rest": 29}, "shares_of_the_highest_filled_state_percent": {"Ir 5d": 61, "O 2p": 36, "I 5p": 1, "Sr 4d": 1, "the rest": 1}, "shares_of_the_lowest_empty_state_percent": {"O 2p": 41, "Ir 5d": 22, "Sr 4d": 1, "the rest": 36}}, "ground_state": {"method": "r²SCAN", "program": "our DFT code", "energy_above_hull_meV_per_atom": 65, "magnetic_order": "none"}, "run_times": {"this_property": ["Our DFT code, r²SCAN single point with density of states, 2 runs (9 atoms, 180 k-points, 1,584-point k-mesh for the density of states): 16 to 27 s each on 16 vCPUs (Intel Xeon).", "Of these, the runs added for the analysis of the shells (methods run: r²SCAN) used 7.2 vCPU-minutes.", "Of these, the runs added for the analysis of the band edges (methods run: r²SCAN) used 4.3 vCPU-minutes.", "A calculation may also rest on runs that weren't added for it."]}}